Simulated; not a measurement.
{"formula": "Cu3AsS4", "space_group": "Pmn2_1", "property": "point defect", "of": {"defect": "S on As's site"}, "method": {"name": "HSE06 supercell at one k-point, with the atoms held where r²SCAN left them after a search in PBEsol, and corrected for its size", "program": "VASP 6.6.1, with our DFT code for the band gap and the permittivities, our DFT code for the step to the valence-band top, and pydefect 0.10.1 for the correction", "known_error": "This sort of defect wasn't checked systematically, but donors' levels deeper than 0.1 eV were 0.3 eV from measured ones on average, and anion vacancies' 0.5 eV. Any check of this hybrid's levels against measurement, here or in the notes, used r²SCAN's step from the supercell's highest filled level to the valence-band top. None was repeated with the hybrid's own step, which is used here. That step is calculated in our DFT code, and is taken to be the same in VASP."}, "notes": ["Charges from +1 to −1 were calculated, in a supercell of 64 atoms whose images lie 11.5 Å apart. There, at one mean-value k-point, away from Γ, VASP relaxed eight defect structures with PBEsol, and then, with r²SCAN, the best at each charge that the defect held. A relaxation stops, often at its first step in the second functional, once it is predicted to gain under 4 meV more in the first or 8 meV in the second, and that gain is counted. One that runs out of steps may have up to 50 meV left. The size correction (after Kumagai and Oba) uses a static permittivity of 13.2 to 14.4 by axis, from our DFT code's perturbation theory with r²SCAN. That functional gives this crystal a direct gap of only 0.16 eV, so the permittivity is a rough one, from a coarse k-mesh that avoids the points of high symmetry.", "Only the nearest neighbours are listed, so longer bonds may be left out.", "The remaining notes are on the crystal's structure and ground state.", "r²SCAN puts Cu's and Ag's filled d levels too high, so such a compound's gap is typically 0.6 to 1.1 eV too narrow, and can close."], "caution": "Some of these results are doubtful; see the notes after them.", "structure": {"cell": {"a": 7.373, "b": 6.407, "c": 6.127}, "sites": [["Cu", "2a", 0, 0.1595, 0], ["Cu", "4b", 0.2494, 0.3285, 0.5047], ["As", "2a", 0, 0.83, 0.498], ["S", "2a", 0, 0.1575, 0.3719], ["S", "2a", 0, 0.8268, 0.8646], ["S", "4b", 0.2489, 0.6626, 0.3747]], "relaxed_in": "r²SCAN", "starting_structure": "a measured one from the Crystallography Open Database"}, "values": {"host_band_gap_eV": 0.94, "stable_charges": [0, -1], "further_charges_may_be_stable": true, "transition_levels": [{"charges": "0/-1", "above_valence_band_eV": 0.49, "below_conduction_band_eV": 0.45}]}, "ground_state": {"method": "r²SCAN", "program": "our DFT code", "energy_above_hull_meV_per_atom": 24, "magnetic_order": "none"}, "notes_on_the_results": {"notes": ["VASP then ran HSE06 on two of the defect's structures and on the perfect cell, with the atoms held. Those are the states that were stable in r²SCAN or might become so, and the hybrid hasn't tested any other charge. The valence-band top is the perfect cell's highest level, moved by HSE06's own step from its k-point to the true top, and the gap of 0.9 eV is HSE06's by our DFT code. The step from the perfect cell's highest filled level to the valence-band top is 0.22 eV, by two HSE06 runs in our DFT code on r²SCAN's structures: the perfect supercell at its one k-point, and the crystal's own cell on a k-mesh. Having only one k-point shifts that level, usually downwards through the exact exchange, and counting the step from it cancels that error.", "As the Fermi level rises through the gap, the defect's charge goes from 0 to −1. (0/−1) lies 0.49 eV above the valence-band top and 0.45 eV below the conduction-band bottom. No positive state was found to be stable in the gap.", "Counting from the valence-band top, the study from r²SCAN's energies, in the same gap, has (0/−1) not settled.", "At a charge of 0, with one unpaired electron and 53% of the atoms' spin on two S, it has 4 S at 2.10 to 2.52 Å, where As had 4 S at 2.25 Å. At a charge of −1, it has 4 S at 2.13 to 2.53 Å, where As had 4 S at 2.25 Å.", "Not every starting structure settled in the search for a distortion that traps a hole at a charge of −1, so a lower state at a charge of 0 may have been missed.", "The study in r²SCAN has this doubt. By a count of its electrons it could be a donor, but no run at a positive charge gave a state that is counted. r²SCAN's valence band lies above HSE06's, and may cover a donor level. So any level near that band may be wrong, and a positive charge may be stable.", "Another form of this crystal is 2 meV per atom lower, so this one may be unstable to a distortion that this supercell can't hold."]}, "run_times": {"this_property": ["Our DFT code, r²SCAN single point (16 atoms, 36 k-points): 14 s on 4 vCPUs (AMD EPYC).", "Our DFT code, HSE06 single point with band energies, 2 runs (16 atoms, 54 k-points): 2.5 min (bands at 2 k-points) and 2.8 min (bands at 4 k-points) on 16 vCPUs (AMD EPYC).", "Our DFT code, HSE06 single point (16 atoms, 54 k-points): 87 s on 16 vCPUs (AMD EPYC).", "Our DFT code, r²SCAN single point with band energies (16 atoms, 64 k-points, bands at 4 k-points): 14 s on 4 vCPUs (AMD EPYC).", "Our DFT code, r²SCAN DFPT permittivity and Born charges with their ground state (16 atoms, 36 k-points): 4.2 min on 16 vCPUs (AMD EPYC).", "Our DFT code, r²SCAN DFPT Γ-point phonons with their ground state (16 atoms, 36 k-points): 45 min on 16 vCPUs (AMD EPYC).", "pydefect, finite-size charge corrections, 8 runs: 2 to 3 s each on 4 vCPUs, summing to 21 s.", "Our DFT code, HSE06 single point of the perfect supercell for the step to the valence-band top (64 atoms, 1 k-point): 32 s on 16 vCPUs (Intel Xeon).", "Our DFT code, HSE06 single point with band edges for the step to the valence-band top (16 atoms, 64 k-points): 49 s on 16 vCPUs (Intel Xeon).", "Its runs, timed or not, include those on the perfect crystal, and the semilocal search for the defect's structures."]}}